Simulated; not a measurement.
{"formula": "Ca4ZrTi3Ge4O20", "space_group": "P-1", "property": "elastic stiffness", "method": {"name": "r²SCAN, from the stresses under strains of about 1% with the atoms relaxed, at 0 K", "program": "dft", "known_error": "In our tests of r²SCAN on semiconductors and insulators without moments, the bulk modulus was typically 6% from the measured one (167 crystals), and the shear modulus 4%, mostly too high (57)."}, "notes": ["The constants are the independent ones, in Voigt's notation, with x along a and y in the plane of a and b.", "The first three moduli are a polycrystal's, as Hill's means of Reuss's and Voigt's bounds, and they give the sound speeds and the Debye temperature. The hydrostatic bulk modulus is a single crystal's, in the limit of zero pressure. The minimum conductivity is Cahill's estimate of what vibrations alone would carry in the same solid fully disordered, at high temperature, and isn't the crystal's.", "An elastically stable crystal can still have unstable vibrations.", "The remaining notes are on the crystal's structure and ground state.", "In a wide-gap oxide of Ti, V, Nb, Ta, Mo or W, the gap in r²SCAN is typically 0 to 15% below the measured edge of absorption, by our tests."], "structure": {"cell": {"a": 6.667, "b": 8.081, "c": 7.926, "alpha": 68.1, "beta": 85.53, "gamma": 87.7}, "sites": [["Ca", "2i", 0.1543, 0.1894, 0.526], ["Ca", "2i", 0.3625, 0.3132, 0.9561], ["Zr", "1a", 0, 0, 0], ["Ti", "1h", 0.5, 0.5, 0.5], ["Ti", "2i", 0.25, 0.7503, 0.7436], ["Ge", "2i", 0.1278, 0.5531, 0.1946], ["Ge", "2i", 0.3805, 0.9413, 0.3081], ["O", "2i", 0.0275, 0.3483, 0.2132], ["O", "2i", 0.0458, 0.2726, 0.8349], ["O", "2i", 0.147, 0.946, 0.7917], ["O", "2i", 0.1876, 0.8885, 0.4837], ["O", "2i", 0.2376, 0.4981, 0.402], ["O", "2i", 0.2815, 1.0048, 0.0956], ["O", "2i", 0.3087, 0.605, 0.0084], ["O", "2i", 0.366, 0.5581, 0.6897], ["O", "2i", 0.4543, 0.2402, 0.6623], ["O", "2i", 0.4718, 0.1461, 0.3019]], "relaxed_in": "r²SCAN", "starting_structure": "a calculated one from the Materials Project"}, "values": {"bulk_modulus_GPa": 116, "shear_modulus_GPa": 62.2, "young_modulus_GPa": 158, "poisson_ratio": 0.27, "elastically_stable": true, "elastic_constants_GPa": {"C11": 171, "C12": 83.5, "C13": 61.4, "C22": 239, "C23": 107, "C33": 211, "C44": 78.0, "C55": 65.2, "C66": 79.3, "C14": -8.4, "C15": 38.8, "C16": 15.8, "C24": -7.9, "C25": -15.9, "C26": 6.9, "C34": -23.5, "C35": 15.4, "C36": -16.1, "C45": -1.5, "C46": -13.0, "C56": 14.6}, "density_g_per_cm3": 4.23, "hydrostatic_bulk_modulus_GPa": 108, "bulk_modulus_bounds_GPa": [108, 125], "shear_modulus_bounds_GPa": [55.3, 69.1], "universal_anisotropy_index": 1.4, "bulk_over_shear_modulus": 1.87, "young_moduli_along_x_y_z_GPa": [110, 141, 140], "linear_compressibilities_along_x_y_z_per_TPa": [5.24, 0.62, 3.41], "longitudinal_sound_speed_km_per_s": 6.87, "transverse_sound_speed_km_per_s": 3.84, "mean_sound_speed_km_per_s": 4.27, "debye_temperature_K": 550, "minimum_lattice_thermal_conductivity_W_per_m_K": 1.5}, "ground_state": {"method": "r²SCAN", "program": "dft", "energy_above_hull_meV_per_atom": 5, "magnetic_order": "none"}, "run_times": {"this_property": ["r²SCAN relaxation in a fixed cell for the elastic constants, 13 runs (32 atoms, 60 k-points): from 25 s (2 steps) to 56 s (5 steps) on 16 vCPUs (AMD EPYC), summing to 8.6 min."]}}